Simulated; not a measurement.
{"film": "amorphous InGaZnO₄", "defect": "one H in an oxygen vacancy", "method": "Plane-wave PAW DFT in VASP 6.6.1, with the potentials In_d, Ga_d_GW, Zn, O and H, at 450 eV, in a periodic amorphous cell of about 72 metal atoms, made self-consistent at the one k-point (¼, ¼, ¼). Each run begins with a rough one in PBEsol, which in a charged cell gives a BRMIX warning, as it starts from neutral atoms. Every run is a single point at a structure that r²SCAN relaxed in our DFT code, in a cell that a learned potential had quenched. A defect's structure is a minimum from a search about one site. It needn't be the lowest there, nor its charge the stable one. The cell has one defect for about 100 O, and a uniform background cancels any charge. Its O are matched to the perfect film's by the least movement, which also names any vacant site, and a distance from the defect is from the nearest of that site and its H. r²SCAN and LAK are meta-GGAs, and HSE06 is a screened hybrid. A hyperfine coupling, as ESR or ENDOR sees it, is between the cell's one unpaired electron and a nucleus, with the atoms at rest, scalar relativity and no spin–orbit coupling. It has an isotropic (Fermi contact) part and a dipolar one, and its principal values include both. The core's polarisation is included for O, and left out for the metals. The nuclear g-factors are 5.586 for ¹H, −0.758 for ¹⁷O, 1.231 for ¹¹⁵In, 1.344 for ⁶⁹Ga and 0.350 for ⁶⁷Zn, from PySCF's table. An atom's spin is that within its own sphere, so the atoms' spins add up to less than one, and H's small sphere holds only about 37% of a neutral H atom's. The spread is the share of the atoms over which the spin lies, by the participation ratio of their spins' sizes. The pattern's standard deviation is that in field of all the ESR lines together, resolved splittings included, from the couplings of all the cell's In, Ga and H, taken as those isotopes, over all directions, at a g of 2 and in a much greater field. It isn't one line's width, and where one nucleus gives most of it, ESR may see separate lines. In, Ga and Zn count as bonded to O within 2.65, 2.35 and 2.5 Å, and to H within 2.45, 2.2 and 2.25, and H to O within 1.3.", "film's_making": "The film is modelled by 8 cubic, periodic and stoichiometric cells of 168 atoms, with no surface and no hydrogen of their own. A learned potential cooled each from a melt, at 10 K/ps from 1,900 to 700 K, at no pressure. r²SCAN relaxed the cells to zero pressure, though a cube keeps a shear stress of about 1 GPa, and aged them: it put a vacancy (neutral, and +2) or a proton at each O, or a hydride beside each metal atom, relaxed, undid that and relaxed again, and kept any form that was over 0.04 eV lower with no O–O or metal–metal bond. A wider search can still find lower ones. A sputtered or ALD film isn't made so, and its structure may differ.", "known_errors": "Such a form is almost never the stable one, and many sites have none. Of about 2,100, 99% lay over the mean of the two neighbouring charges in HSE06, and a neutral H atom by 1.7 to 3.2 eV. In eight small radicals in r²SCAN, each element's largest principal values were on average within 3% of those of PySCF with all electrons. In another, whose spin lies in a p orbital of O, r²SCAN's isotropic part there was 50% too large, and HSE06's 4%. At a Zn with spin in its d shell, the core's term that is left out can exceed the isotropic coupling. In six defects' cells in r²SCAN, four k-points moved the largest isotropic coupling by at most 3%, though in three the gap closed, so a larger cell, which wasn't tried, might not hold the electron so. LAK's and HSE06's values are at r²SCAN's structure, and would differ at their own. No second code has repeated a film.", "lab_check": "Against the largest principal values at ten nuclei, of interstitial Zn in ZnSe, H in CaF₂, muonium in MgO and the radicals ZnH, GaO and InO, HSE06's median miss was 5%, with eight within 30%, which passes our bars of 15% and three quarters. r²SCAN's was 5%, and LAK's 6%. But the only Ga and In among them, in GaO and InO, were 46 and 68% too small in HSE06, 30 and 44% in r²SCAN, and 10 and 12% in LAK. We found no measured coupling of a vacancy, or in a film.", "series": "Hyperfine couplings: single H atoms in oxygen vacancies in amorphous InGaZnO₄", "cell": {"name": "cell 8, site 114", "atoms_with_no_defect": "In24 Ga24 Zn24 O96", "side_Å": 12.92, "film's_density_g/cm³": 5.84}, "charge": "0", "hydrogen_is": "H on metal", "metals_about_the_vacant_site_in_the_perfect_film": "Ga2Zn", "atoms_within_4_Å_of_the_defect_or_described_below,_by_their_numbers_in_this_cell,_xyz_in_Å": "the vacant site: -0.50 0.21 0.99; H 167: 0.00 0.00 0.00; Zn 55: -1.29 0.59 -0.84; Ga 39: 1.05 0.78 1.14; Ga 34: -1.73 1.03 1.98; O 162: 2.39 -0.40 0.55; O 147: -2.44 1.87 0.39; O 81: 1.11 2.56 0.57; O 78: -2.67 -0.71 -0.97; O 135: -0.24 -1.69 -2.39; O 151: -0.86 2.07 -1.93; O 142: -3.26 0.13 2.33; O 137: 1.67 1.36 2.83; O 161: 0.12 -2.81 1.56; O 145: -1.41 2.08 3.41; O 92: 2.46 1.15 -1.94; Ga 32: -1.91 -2.21 -1.76; In 7: 1.20 2.81 -1.54; Ga 47: 3.53 0.34 -0.70; In 2: 2.44 -2.51 1.19; O 116: 0.56 -1.18 4.26; Zn 49: 0.45 2.10 4.16; In 20: -4.25 -0.54 0.62; Ga 38: 1.30 -2.72 -2.42; Ga 46: 0.09 -2.77 3.43; O 133: 2.11 -3.19 -0.84; Ga 31: -1.55 3.94 3.29", "about_this_form": ["In r²SCAN this form's highest filled level lies over the conduction edge or within 0.3 eV of it, so in a larger cell the band may take its electrons."], "electrons": "one more than O²⁻, OH⁻, H⁻ and H₂ need", "spin's_spread": {"r²SCAN": 0.034, "LAK": 0.035, "HSE06": 0.032}, "atom_with_the_most_spin_in_its_sphere": {"r²SCAN": "Ga 34", "LAK": "Ga 34", "HSE06": "Ga 34"}, "nuclei,_which_are_any_H_and_the_atoms_with_the_most_spin_or_contact_density": [{"nucleus": "¹H of atom 167", "neighbours_(and_how_many_O_each_metal_has)": "Zn at 1.65 Å (3 O), Ga at 1.73 Å (3 O); nearest O at 2.48 and 2.84 Å", "spin_in_s,_p_and_d": {"r²SCAN": "0.061 0.001 0.000", "LAK": "0.060 0.001 0.000", "HSE06": "0.059 0.001 0.000"}, "isotropic_coupling_MHz": {"r²SCAN": 245, "LAK": 237, "HSE06": 230}, "principal_values_MHz": {"r²SCAN": [241, 243, 249], "LAK": [234, 236, 242], "HSE06": [226, 228, 235]}}, {"nucleus": "⁶⁹Ga of atom 34", "neighbours": "O at 1.80, 1.81 and 1.94 Å; nearest metal Zn at 2.89 Å", "from_the_defect_Å": 1.78, "in_the_perfect_film": "O at 1.78, 1.80, 1.85 and 1.90 Å; nearest metal Zn at 2.78 Å", "moved_from_there_Å": 0.19, "spin_in_s,_p_and_d": {"r²SCAN": "0.111 0.115 0.007", "LAK": "0.115 0.115 0.005", "HSE06": "0.114 0.117 0.009"}, "isotropic_coupling_MHz": {"r²SCAN": 2157, "LAK": 2240, "HSE06": 2182}, "principal_values_MHz": {"r²SCAN": [2083, 2086, 2302], "LAK": [2162, 2165, 2395], "HSE06": [2105, 2108, 2332]}}, {"nucleus": "¹⁷O of atom 145", "neighbours_(and_how_many_O_each_metal_has)": "Ga at 1.80 Å (3 O), Ga at 1.86 Å (5 O), Zn at 2.00 Å (4 O)", "from_the_defect_Å": 3.19, "in_the_perfect_film": "Ga at 1.78 Å (4 O), Ga at 1.86 Å (5 O), Zn at 1.98 Å (4 O)", "moved_from_there_Å": 0.19, "spin_in_s,_p_and_d": {"r²SCAN": "0.007 0.073 0.000", "LAK": "0.007 0.076 0.000", "HSE06": "0.007 0.070 0.000"}, "isotropic_coupling_MHz": {"r²SCAN": -60.6, "LAK": -62.6, "HSE06": -58.7}, "principal_values_MHz": {"r²SCAN": [-45.7, -45.9, -90.2], "LAK": [-48.1, -48.5, -91.3], "HSE06": [-43.9, -44.4, -87.8]}}, {"nucleus": "⁶⁹Ga of atom 39", "neighbours": "O at 1.87, 1.88 and 1.90 Å; H at 1.73 Å; nearest metal Ga at 2.91 Å", "from_the_defect_Å": 1.66, "in_the_perfect_film": "O at 1.83, 1.84, 1.85 and 1.86 Å; nearest metal Ga at 3.07 Å", "moved_from_there_Å": 0.18, "spin_in_s,_p_and_d": {"r²SCAN": "0.006 0.022 0.018", "LAK": "0.004 0.020 0.018", "HSE06": "0.007 0.025 0.018"}, "isotropic_coupling_MHz": {"r²SCAN": 115, "LAK": 75, "HSE06": 121}, "principal_values_MHz": {"r²SCAN": [91, 94, 159], "LAK": [50, 52, 122], "HSE06": [97, 99, 167]}}, {"nucleus": "¹⁷O of atom 142", "neighbours_(and_how_many_O_each_metal_has)": "Ga at 1.81 Å (3 O), Zn at 1.95 Å (4 O), In at 2.08 Å (6 O)", "from_the_defect_Å": 3.07, "in_the_perfect_film": "Ga at 1.80 Å (4 O), Zn at 1.94 Å (4 O), In at 2.07 Å (6 O)", "moved_from_there_Å": 0.08, "spin_in_s,_p_and_d": {"r²SCAN": "0.003 0.038 0.000", "LAK": "0.004 0.043 0.000", "HSE06": "0.003 0.036 0.000"}, "isotropic_coupling_MHz": {"r²SCAN": -30.3, "LAK": -31.3, "HSE06": -28.0}, "principal_values_MHz": {"r²SCAN": [-22.1, -22.5, -46.3], "LAK": [-22.7, -23.3, -48.1], "HSE06": [-20.1, -20.4, -43.4]}}, {"nucleus": "⁶⁷Zn of atom 55", "neighbours": "O at 1.89, 1.89 and 2.12 Å; H at 1.65 Å; nearest metal Ga at 2.89 Å", "from_the_defect_Å": 1.65, "in_the_perfect_film": "O at 1.89, 1.90, 1.96 and 2.22 Å; nearest metal Ga at 2.78 Å", "moved_from_there_Å": 0.08, "spin_in_s,_p_and_d": {"r²SCAN": "0.008 0.014 0.012", "LAK": "0.008 0.014 0.012", "HSE06": "0.009 0.014 0.010"}, "isotropic_coupling_MHz": {"r²SCAN": 38.9, "LAK": 35.5, "HSE06": 37.8}, "principal_values_MHz": {"r²SCAN": [33.6, 35.7, 47.2], "LAK": [30.4, 32.4, 43.7], "HSE06": [33.1, 34.7, 45.6]}}, {"nucleus": "⁶⁹Ga of atom 31", "neighbours": "O at 1.86, 1.90, 1.92, 1.97 and 2.19 Å; nearest metal Ga at 2.75 Å", "from_the_defect_Å": 4.51, "in_the_perfect_film": "O at 1.86, 1.91, 1.93, 1.95 and 2.17 Å; nearest metal Ga at 2.76 Å", "moved_from_there_Å": 0.04, "spin_in_s,_p_and_d": {"r²SCAN": "0.002 0.001 0.001", "LAK": "0.002 0.001 0.001", "HSE06": "0.002 0.001 0.001"}, "isotropic_coupling_MHz": {"r²SCAN": 46.0, "LAK": 37.8, "HSE06": 38.2}, "principal_values_MHz": {"r²SCAN": [44.3, 44.5, 49.2], "LAK": [35.9, 36.2, 41.2], "HSE06": [36.6, 36.8, 41.4]}}], "ESR_pattern's_standard_deviation_mT": {"whole": {"r²SCAN": 86.6, "LAK": 89.8, "HSE06": 87.5}, "without_the_nucleus_that_adds_most": {"r²SCAN": 7.5, "LAK": 6.0, "HSE06": 7.0}}, "run_times": ["r²SCAN single point with spin, and hyperfine couplings, in VASP (168 atoms): 2,548 s on 16 vCPUs (AMD EPYC).", "LAK single point with spin, and hyperfine couplings, in VASP (168 atoms): 2,438 s on 16 vCPUs (AMD EPYC).", "HSE06 single point with spin, and hyperfine couplings, in VASP (168 atoms): 4,222 s on 32 vCPUs (AMD EPYC)."]}